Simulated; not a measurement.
{"formula": "YPt8Sb2", "space_group": "C2/m", "property": "relaxed structure and formation energy", "method": {"name": "r²SCAN", "program": "our DFT code", "known_error": "On alloys and other crystals with few anions or none in our tests, it missed measured formation enthalpies by 0.05 eV per atom and volumes by 1.5% on average. Its competing phases and elements may have used any of our builds. Put on one zero, their energies agreed within 0.13 meV per atom in nine of ten, but about one magnetic run in fifty ended in another state."}, "notes": ["A learned potential took the relaxation's first steps, and DFT finished it. No distortion of lower symmetry was looked for, except any that an order of spins or orbitals brings, so the crystal may be unstable against one.", "The values with spin–orbit coupling rest on a further run, with no atom moved. All the others leave it out. In our tests on six compounds, our DFT code and VASP differed by 0.01 eV per atom on average in the coupling's effect on the formation energy.", "The hull is built from a list of measured and predicted phases of these elements, in the same method. Most of those were relaxed by a learned potential and then loosely by DFT, which in a few left the potential's cell as it was.", "In our tests the cohesive energies of 22 transition metals missed by 0.4 eV per atom on average, and a compound carries its elements' errors in proportion.", "The states at the Fermi level are averaged over about 0.1 eV.", "A label such as Pt1 counts that element's sites, in the structure's order.", "The formation energy is relative to hcp Y (ferromagnetic in r²SCAN, unlike the real metal; the moments lower that metal by about 40 meV per Y atom), fcc Pt and rhombohedral Sb.", "Our list of phases has no other structure of this formula, so none was compared."], "values": {"formation_energy_eV_per_atom": -0.51, "energy_above_hull_meV_per_atom": 83, "cohesive_energy_eV_per_atom": 5.48, "band_gap_eV": 0.0, "states_at_fermi_level_per_eV_per_atom": 0.49, "unenhanced_sommerfeld_coefficient_mJ_per_K2_per_mol_of_atoms": 1.15, "density_g_per_cm3": 15.6, "volume_Å3_per_atom": 18.32, "magnetic_order": "none", "formation_energy_with_spin_orbit_eV_per_atom": -0.467, "band_gap_with_spin_orbit_eV": 0.0, "states_at_fermi_level_with_spin_orbit_per_eV_per_atom": 0.47, "dimensions_of_bonding": 3, "is_polar": false, "nearest_neighbours_Å": {"Pt–Sb": 2.53, "Y–Pt": 3.04}, "neighbours": {"Y": "12 Pt (6 at 3.04, 2 at 3.40 and 4 at 3.45 Å) and 4 Sb at 3.61 Å", "Pt1": "2 Sb at 2.63 Å, 9 Pt at 2.75 to 3.41 Å and 1 Y at 3.40 Å", "Pt2": "3 Sb (1 at 2.53 and 2 at 2.84 Å), 7 Pt at 2.75 to 3.39 Å and 2 Y at 3.45 Å", "Pt3": "1 Sb at 2.57 Å, 7 Pt (2 at 2.68, 4 at 2.75 and 1 at 2.84 Å) and 1 Y at 3.04 Å", "Pt4": "1 Sb at 2.62 Å, 7 Pt at 2.68 to 2.88 Å and 2 Y at 3.04 Å", "Sb": "7 Pt at 2.53 to 2.84 Å and 2 Y at 3.61 Å [1 more Pt at 3.33 Å]"}, "shortest_distances_of_other_pairs_Å": {"Sb–Sb": 3.93}, "lowest_mixture_of_other_formulas": [{"formula": "YPt5Sb", "space_group": "P4/mmm", "share_of_atoms": 0.509, "formation_energy_eV_per_atom": -0.78, "structure_is_by_analogy": true}, {"formula": "Pt5Sb2", "space_group": "Cmcm", "share_of_atoms": 0.382, "formation_energy_eV_per_atom": -0.302, "structure_is_by_analogy": true}, {"formula": "YPt5", "space_group": "P6/mmm", "share_of_atoms": 0.109, "formation_energy_eV_per_atom": -0.741, "structure_is_by_analogy": true}], "energy_above_that_mixture_meV_per_atom": 83}, "structure": {"cell": {"a": 13.393, "b": 4.19, "c": 9.299, "beta": 129.44}, "sites": [["Y", "2a", 0, 0, 0], ["Pt", "4i", 0.0731, 0, 0.4234], ["Pt", "4i", 0.2546, 0, 0.8863], ["Pt", "4i", 0.2859, 0, 0.3375], ["Pt", "4i", 0.3514, 0, 0.6941], ["Sb", "4i", 0.4263, 0, 0.2376]], "relaxed_in": "r²SCAN", "before_relaxation": {"source": "a calculated one from the Open Quantum Materials Database", "space_group": "C2/m", "cell": {"a": 13.244, "b": 4.213, "c": 9.408, "beta": 129.21}, "sites": [["Y", "2a", 0, 0, 0], ["Pt", "4i", 0.0721, 0, 0.4252], ["Pt", "4i", 0.2557, 0, 0.887], ["Pt", "4i", 0.2845, 0, 0.3391], ["Pt", "4i", 0.3529, 0, 0.695], ["Sb", "4i", 0.4242, 0, 0.237]]}}, "notes_on_the_results": {"notes": ["No lower state came from starting with parallel spins."]}, "run_times": {"relaxation_and_ground_state": ["The learned potential PET-MAD, first guess at the structure, which DFT may not use (11 atoms): 19 s on 4 vCPUs (Intel Xeon).", "Our DFT code, r²SCAN single point, 2 runs (11 atoms): 22 s (160 k-points, light settings) and 28 s (48 k-points, spin-polarised) on 4 vCPUs (Intel Xeon).", "Our DFT code, r²SCAN single point, 3 runs (11 atoms): from 11 s to 16 s (both of those: 160 k-points, spin-polarised, light settings) on 16 vCPUs, summing to 38 s.", "Our DFT code, r²SCAN relaxation (11 atoms, 192 k-points, 7 steps): 42 s on 16 vCPUs (Intel Xeon).", "Our DFT code, r²SCAN single point with band energies (11 atoms, 240 k-points, bands at 309 k-points): 15 s on 16 vCPUs (AMD EPYC).", "Our DFT code, r²SCAN single point with density of states (11 atoms, 108 k-points, 864-point k-mesh for the density of states): 8 s on 16 vCPUs (AMD EPYC).", "Our DFT code, r²SCAN+SOC single point with density of states (11 atoms, 108 k-points, 864-point k-mesh for the density of states): 1.9 min on 16 vCPUs (Intel Xeon).", "Together these used 62 vCPU-minutes."]}}